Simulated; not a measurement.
{"formula": "TeO3", "space_group": "R-3c", "property": "core-level binding energy in X-ray photoemission", "of": {"line": "O 1s"}, "method": {"name": "HSE06 without the valence electrons' spin–orbit coupling, with a core electron taken out of one atom in a supercell of 64 atoms, and the valence electrons relaxed (ΔSCF)", "program": "dft", "known_error": "In our tests without moments, this calculation in HSE06 missed 25 measured lines of B to Ti by 0.45 eV on average, mostly on the low side."}, "notes": ["The hole leaves the supercell charged. The DFT code adds 0.51 eV for its periodic images, with the electrons' permittivity of 4.4 to 4.9 that it gives in r²SCAN.", "Counted from the valence band's top, an energy tells as much of that top as of the atom's charge, and a spectrum that is counted from the Fermi level would lie higher.", "The energies are the calculation's own, with no measured line to set their scale. In the supercell, the DFT code's search for a lower state of the electrons was off. Satellites, vibrations and surfaces are left out.", "The remaining notes are on the crystal's structure and ground state.", "The gap in r²SCAN is typically 20 to 30% too narrow, by our tests."], "structure": {"cell": {"a": 4.945, "c": 13.079}, "sites": [["Te", "6b", 0, 0, 0], ["O", "18e", 0.3644, 0, 0.25]], "relaxed_in": "r²SCAN", "starting_structure": "a measured one from the Crystallography Open Database"}, "values": {"binding_energy_from_the_valence_band_top_eV": 526.87, "counted_from": "the valence band's top"}, "ground_state": {"method": "r²SCAN", "program": "dft", "energy_above_hull_meV_per_atom": 0, "magnetic_order": "none"}, "notes_on_the_results": {"notes": ["The same calculation in plain r²SCAN gives 528.39 eV. Part of that difference is the core's own, and alike in all of the element's crystals."]}, "run_times": {"this_property": ["HSE06 single point (8 atoms, 128 k-points): 10 s on 16 vCPUs (AMD EPYC).", "r²SCAN DFPT permittivity and Born charges with their ground state (8 atoms, 6×6×6 k-mesh, 6×6×6 k-mesh for the density and further k-points of its own for the field's response): 9 s on 16 vCPUs (AMD EPYC).", "pydefect, image-charge correction: 2 s on 4 vCPUs (AMD EPYC).", "HSE06 ΔSCF core-level binding energy from a ground state and a spin-polarised core-hole run (64 atoms, 16 k-points): 17 min on 32 vCPUs (AMD EPYC).", "r²SCAN single point (8 atoms, 128 k-points): 5 s on 4 vCPUs (AMD EPYC).", "r²SCAN ΔSCF core-level binding energy from a ground state and a spin-polarised core-hole run (64 atoms, 16 k-points): 67 s on 16 vCPUs (AMD EPYC).", "Together these used 9.4 vCPU-hours."]}}